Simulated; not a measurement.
{"property": "adsorption energy beyond DFT", "adsorbate": "SiMe3(OMe)", "adsorbate_name": "methoxytrimethylsilane", "adsorbate_formula": "C4H12OSi", "surface": "bare Mo(110)", "series": ["Adsorption of trimethylsilyl compounds, Me3SiX, on bare Mo(110), changing the group X", "Adsorption of SiMe3(OMe) on the close-packed faces of bare metals, changing the metal", "Adsorption of SiMe3(OMe) on the metals, nitrides and oxides that meet in selective deposition, changing the surface"], "definition": "The energy of the slab with one adsorbate, less those of the relaxed clean slab and the free adsorbate, so that a negative one means binding. It has no zero-point, thermal or spin–orbit term.", "slab": "The slab was cut from the bulk crystal, with 4 atomic layers. The lowest 2 are held at the bulk's places. Its cell has 64 Mo, and one adsorbate on one side, which is 0.89 per nm².", "structures": "A value beyond DFT is from single points on r²SCAN+rVV10's lattice and structures, and not at its own minimum. The structure with the adsorbate is the lowest found in which it stays whole, from poses that learned potentials proposed. Its O is bonded to 1 Mo of the surface.", "methods": {"RPA": "Exact exchange and the RPA's correlation on PBEsol's orbitals, with PAW, cutoffs of 570 eV for the orbitals and 200 eV for the response, and the DFT code's own corrections for that cutoff and for the mesh. It takes the whole slab, without spin, in a cell 26 Å high, with a shifted 2×2 mesh, and the free adsorbate in a box. The slab has Fermi–Dirac smearing of 0.1 eV.", "the functionals": "Plane-wave PAW DFT, with a dipole correction and Gaussian smearing of 0.2 eV, extrapolated to none. r²SCAN+rVV10 relaxed the slabs at a cutoff of 570 eV with a Γ-centred 3×3 mesh. rev-vdW-DF2 and vdW-DF2 each relaxed the lowest structure and its references again, with no search of its own (so a looser form may be lower in it) and with the slab scaled to its own lattice, at 510 eV (570 for vdW-DF2). The free adsorbate is in a box, at Γ with 0.01 eV of smearing, relaxed from a conformer that the learned potential OrbMol chose. The DFT code's cutoffs are the middle of a smooth edge, and its single points have its search for lower electronic states. The slab's runs have no spin."}, "known_errors": {"beyond DFT": "This sort of face and adsorbate is unchecked against measurements. Against 16 measured energies of NH₃ and small organic molecules on Cu, Ag, Au and Pt, RPA erred by 0.12 eV (18%) on average, and missed our marks for changes between like cases; r²SCAN+rVV10 erred by 0.22 eV (31%) in the same cases. In tests of convergence alone, a finer mesh or a higher response cutoff moved the RPA by 0.01 eV (1%) on average.", "the functionals": "Against 16 measured energies of NH₃ and small organic molecules on Cu, Ag, Au and Pt, r²SCAN+rVV10 failed our check. It missed them by 0.22 eV on average (31% of their mean), always binding too strongly, and changes between like cases by 0.22 eV (42%). The other methods' errors in the energies were 11% in rev-vdW-DF2, 34% in vdW-DF2 and 55% in RPBE (4 cases). None of those adsorbates had Si. Against the RPA on its own structures, on Cu, Ru, Mo and TiN, r²SCAN+rVV10 bound molecules more strongly by 0.42 eV on average (44%, in 38 cases), and atoms and radicals by 0.45 eV (12%, in 17). rev-vdW-DF2 did so by 21% and 13%. In 70 random cases, two searches that were at least as thorough as this one differed by over 0.05 eV in five (by up to 1.2 eV, or about 50%), and in a sixth only one of them found a minimum with the molecule whole. So a lower structure is missed in a few per cent or more. In 25 cases, 1.3 to 2 times the area moved the energy by 0.02 eV on average (1%), and 0.19 at most. On ten metallic faces two more held layers moved CO's and O's energies by 0.06 eV on average (2%), and by 0.13 at most."}, "adsorption_energy_eV": {"RPA": -0.64, "r²SCAN+rVV10": -1.05, "rev-vdW-DF2": -0.85, "vdW-DF2": -0.54}, "agreement": "All the methods agree on the sign.", "structure": {"about": "In Å, from the slab's nearest atom, with z along the outward normal.", "cell_ang": [[10.891, 0.0, 0.0], [-3.63, 10.268, 0.0], [0.0, 0.0, 28.0]], "adsorbate": ["Si 1.87 -0.40 3.58", "C 2.14 0.77 5.01", "H 1.31 0.68 5.71", "H 2.16 1.80 4.66", "H 3.06 0.58 5.57", "C 0.19 -0.08 2.86", "H -0.10 -0.88 2.14", "H -0.60 -0.10 3.63", "H 0.15 0.91 2.39", "C 2.11 -2.18 4.05", "H 1.42 -2.47 4.84", "H 3.13 -2.37 4.41", "H 1.94 -2.83 3.19", "C 4.35 0.19 2.83", "O 3.01 -0.01 2.37", "H 4.62 1.24 2.73", "H 5.03 -0.45 2.24", "H 4.47 -0.12 3.87"], "nearest_atoms_of_the_slab": ["Mo 0.00 0.00 0.00", "Mo 2.74 0.02 0.06", "Mo 5.48 0.00 -0.05", "Mo 0.92 -2.59 -0.07", "Mo 4.56 2.61 -0.06", "Mo -0.90 2.59 -0.06", "Mo -1.82 -2.57 -0.05", "Mo 6.37 -2.57 -0.04", "Mo 1.84 2.59 -0.06", "Mo 3.64 -2.58 -0.07", "Mo -2.72 0.01 -0.06"]}, "run_times": ["the RPA on PBEsol's orbitals, in the DFT code, 2 runs (64 to 82 atoms): 246 to 277 s each on one H200.", "the RPA on PBEsol's orbitals, for the free adsorbate, in the DFT code (18 atoms): 50 s on one H100."]}